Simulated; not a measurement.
{"material": "P2₁3 PdGa(100) on P-6m2 TaN(11-20)", "family": "joints between two conductors", "design": {"substrate": "TaN P-6m2", "film": "PdGa", "fit": 1}, "method": "One abrupt interface between two stoichiometric slabs in vacuum, at 0 K, with the film strained to the substrate. Indices are on the axes of each space group's standard setting. Each crystal was relaxed beforehand in r²SCAN+rVV10 in VASP. The learned potential PET-MAD ranked its faces and endings, and with D3 chose the arrangement, and but for magnetic metals and some other magnets set the film's thinning and inner displacements and each slab's far face, which DFT holds as they are. r²SCAN+rVV10 in our DFT code (PAW, 480 eV, dipole correction) relaxed up to 6 Å on each side of the interface, and the same atoms of each slab alone, for up to three pairs of endings. The values are those of the pair with the highest work of separation less the cost of its two cuts, which is the potential's less what the bare slabs gain in DFT.", "check_against_measurements": {"summary": "The works were compared with published values for 30 pairs. The 6 pairs of solid elements, whose values rest on estimated surface energies, were 0.27 J/m² off (root mean square), but the 24 of a metal on a carbide, nitride or boride, mostly measured as liquid drops and then raised by 28% (the median by which the solid metals' calculated surface energies exceed their liquids' measured surface tensions), were 1.3 J/m² too high on average, and their differences hardly beat predicting none (1.15 against 1.26 J/m²). The work functions of 41 faces, nearly all of elements, were 0.31 eV off, and 0.11 eV too low on average. Works between other compounds, and the distance, are unchecked. About a fifth of the library was added after this comparison: most of its magnets, ordered alloys and semimetals, every crystal of over 24 atoms, and those with Pr, Nd or a noble gas.", "properties": {"work of separation": {"bar": "missed, with an error in a change of 1.18 J/m², against a bar of 0.45 and 1.44 for predicting no change", "least_change_taken_as_resolved": "1.45 J/m²"}, "contact potential": {"bar": "missed, with an error in a change of 0.41 eV, against a bar of 0.30 and 0.82 for predicting no change", "least_change_taken_as_resolved": "0.45 eV"}}}, "warnings": ["Nothing tests how far the two crystals would react in time, or whether this interface could be grown. Other faces, endings or oxygen contents can give very different values."], "substrate": {"formula": "TaN", "space_group": "P-6m2", "lattice_lengths_A": [2.931, 2.931, 2.881], "face": "(11-20)", "cells_in_the_ending": 1, "outer_planes_before_relaxing": "TaN, TaN at 1.5 Å, TaN at 2.9 Å", "on_the_relaxed_bare_face": "each element's outermost atom lies at a depth of 0.0 Å for Ta and 0.1 Å for N", "bare_work_function_eV": 4.72}, "film": {"formula": "PdGa", "space_group": "P2_13", "lattice_lengths_A": [4.889, 4.889, 4.889], "face": "(100)", "cells_in_the_ending": 1, "outer_planes_before_relaxing": "PdGa, PdGa at 1.0 Å, PdGa at 2.5 Å", "on_the_relaxed_bare_face": "each element's outermost atom lies at a depth of 0.0 Å for Ga and 0.0 Å for Pd", "note": "The lattice lengths are the unstrained crystal's, and the bare levels the strained film's.", "bare_work_function_eV": 4.58}, "fit": "3 cells of PdGa(100) on 5 of TaN(11-20), with [010] along [1-100], in 73.1 Å² and 140 atoms; the film is strained by +3.8% and −1.8% in the plane and −0.7% along its normal", "values": {"work_of_separation_J_per_m2": 3.09, "shortest_distance_across_A": 2.11, "contact_potential_eV": -0.14}, "standard_errors": {}, "definitions": {"work_of_separation_J_per_m2": "The energy to part the interface into two relaxed slabs, with the film still strained.", "shortest_distance_across_A": "The shortest distance between an atom of the substrate and one of the film.", "contact_potential_eV": "The film's work function less the substrate's, on the bare faces that join."}, "search": ["the learned potential PET-MAD, with D3's dispersion, relaxed 32 placings, and has a work of separation of 3.36 J/m² for this one", "TaN ends, before relaxing and in one cell of its face, in TaN, TaN at 1.5 Å, TaN at 2.9 Å", "PdGa ends, before relaxing and in one cell of its face, in PdGa, PdGa at 1.0 Å, PdGa at 2.5 Å", "PdGa is chiral, and the search may have laid it in either hand"], "other_endings": [], "bonding": "shortest distance across 2.11 Å (Pd–N, the film's atom first); contacts within 1.17 times their covalent radii and 0.7 Å of both atoms' shortest: Pd–N 4.1 per nm² at 2.11–2.22 Å, Ga–Ta 12.3 per nm² at 2.60–2.98 Å, Pd–Ta 6.8 per nm² at 2.92–3.36 Å", "structure": {"cell_A": [[0.0, 5.076, 0.0], [-14.404, 0.0, 0.0], [0.0, 0.0, 35.84]], "symbols": "Ta N Ta N Ta N Ta N Ta N Ta N Ta N Ta N Ta N Ta N Ta N Ta N Ta N Ta N Ta N Ta N Ta N Ta N Ta N Ta N Ta N Ta N Ta N Ta N Ta N Ta N Ta N Ta N Ta N Ta N Ta N Ta N Ta N Ta N Ta N Ta N Ta N Ta N Ta N Ta N Pd Ga Ga Pd Pd Ga Ga Pd Pd Ga Ga Pd Pd Ga Ga Pd Pd Ga Ga Pd Pd Ga Ga Pd Pd Ga Ga Pd Pd Ga Ga Pd Pd Ga Ga Pd Pd Ga Ga Pd Pd Ga Ga Pd Pd Ga Ga Pd Pd Ga Ga Pd Pd Ga Ga Pd Pd Ga Ga Pd", "substrate_atoms": 80, "positions_from_the_learned_potential_A": [[-11.52, 2.41, 6.75], [-10.08, 0.94, 6.79], [-11.52, 0.01, 8.07], [-10.08, 3.38, 8.1], [-11.52, 2.54, 9.59], [-10.08, 0.84, 9.61], [-11.52, 0.0, 11.04], [-10.08, 3.39, 11.05], [-11.52, 2.54, 12.52], [-10.08, 0.85, 12.52], [-11.52, 0.01, 13.98], [-10.08, 3.38, 13.97], [-11.53, 2.56, 15.48], [-10.08, 0.83, 15.5], [-11.58, 5.02, 16.91], [-10.12, 3.47, 16.74], [-8.64, 2.41, 6.75], [-7.2, 0.94, 6.79], [-8.64, 0.01, 8.07], [-7.2, 3.38, 8.1], [-8.64, 2.54, 9.59], [-7.2, 0.84, 9.61], [-8.64, 0.0, 11.04], [-7.2, 3.39, 11.05], [-8.64, 2.54, 12.53], [-7.21, 0.85, 12.52], [-8.64, 5.07, 14.0], [-7.21, 3.38, 13.96], [-8.64, 2.51, 15.49], [-7.2, 0.82, 15.51], [-8.63, 4.92, 16.92], [-7.16, 3.44, 16.75], [-5.76, 2.41, 6.75], [-4.32, 0.94, 6.79], [-5.76, 0.01, 8.07], [-4.32, 3.38, 8.1], [-5.76, 2.54, 9.59], [-4.32, 0.84, 9.61], [-5.76, 0.0, 11.04], [-4.32, 3.39, 11.05], [-5.76, 2.54, 12.52], [-4.33, 0.85, 12.51], [-5.76, 5.08, 13.98], [-4.33, 3.39, 13.93], [-5.75, 2.54, 15.47], [-4.31, 0.84, 15.43], [-5.7, 5.0, 16.9], [-4.29, 3.47, 16.68], [-2.88, 2.41, 6.75], [-1.44, 0.94, 6.79], [-2.88, 0.01, 8.07], [-1.44, 3.38, 8.1], [-2.88, 2.54, 9.59], [-1.44, 0.84, 9.61], [-2.88, 0.0, 11.04], [-1.44, 3.39, 11.05], [-2.88, 2.54, 12.51], [-1.44, 0.86, 12.51], [-2.88, 0.0, 13.96], [-1.44, 3.39, 13.93], [-2.88, 2.54, 15.43], [-1.44, 0.84, 15.45], [-2.87, 4.98, 16.88], [-1.44, 3.44, 16.67], [-14.4, 2.41, 6.75], [-12.96, 0.94, 6.79], [-14.4, 0.01, 8.07], [-12.96, 3.38, 8.1], [-14.4, 2.54, 9.59], [-12.96, 0.84, 9.61], [-14.4, 0.0, 11.04], [-12.96, 3.39, 11.05], [-14.4, 2.54, 12.51], [-12.96, 0.86, 12.51], [-14.4, 0.0, 13.96], [-12.96, 3.39, 13.93], [-14.4, 2.54, 15.44], [-12.98, 0.85, 15.44], [-0.02, 4.98, 16.88], [-12.99, 3.49, 16.67], [-3.86, 4.25, 29.04], [-6.22, 0.11, 29.09], [-3.94, 1.73, 28.48], [-6.32, 2.69, 28.23], [-7.31, 0.19, 26.73], [-4.89, 4.23, 26.73], [-7.28, 2.64, 25.88], [-4.91, 1.65, 25.81], [-3.93, 4.17, 24.41], [-6.37, 0.1, 24.34], [-3.95, 1.69, 23.44], [-6.3, 2.71, 23.43], [-7.31, 0.16, 22.0], [-4.88, 4.26, 21.92], [-7.27, 2.63, 21.12], [-4.92, 1.67, 20.97], [-3.93, 4.14, 19.57], [-6.43, 0.09, 19.53], [-4.03, 1.78, 18.47], [-6.43, 2.62, 18.65], [-13.46, 4.25, 29.04], [-1.42, 0.11, 29.09], [-13.54, 1.73, 28.48], [-1.52, 2.69, 28.23], [-2.5, 0.19, 26.73], [-0.09, 4.23, 26.73], [-2.48, 2.64, 25.88], [-0.11, 1.65, 25.81], [-13.53, 4.17, 24.41], [-1.57, 0.1, 24.34], [-13.6, 1.7, 23.44], [-1.53, 2.72, 23.38], [-2.51, 0.18, 21.94], [-0.11, 4.25, 21.9], [-2.47, 2.61, 20.97], [-0.1, 1.64, 20.95], [-13.5, 4.17, 19.59], [-1.54, 0.04, 19.4], [-13.36, 1.74, 18.55], [-1.47, 2.49, 18.56], [-8.66, 4.25, 29.04], [-11.02, 0.11, 29.09], [-8.74, 1.73, 28.48], [-11.12, 2.69, 28.23], [-12.11, 0.19, 26.73], [-9.69, 4.23, 26.73], [-12.08, 2.64, 25.88], [-9.71, 1.65, 25.81], [-8.73, 4.17, 24.41], [-11.18, 0.1, 24.34], [-8.73, 1.7, 23.51], [-11.16, 2.69, 23.44], [-12.14, 0.16, 21.99], [-9.72, 4.26, 22.02], [-12.08, 2.64, 21.05], [-9.71, 1.65, 21.14], [-8.74, 4.12, 19.73], [-11.11, 0.13, 19.59], [-8.75, 1.67, 18.78], [-11.02, 2.69, 18.7]], "relaxed_positions_A": [[-11.52, 2.41, 6.75], [-10.08, 0.94, 6.79], [-11.52, 0.01, 8.07], [-10.08, 3.38, 8.1], [-11.52, 2.54, 9.59], [-10.08, 0.84, 9.61], [-11.52, 0.0, 11.04], [-10.08, 3.39, 11.05], [-11.52, 2.54, 12.52], [-10.08, 0.85, 12.52], [-11.52, 0.01, 13.99], [-10.08, 3.37, 13.99], [-11.54, 2.57, 15.49], [-10.09, 0.85, 15.5], [-11.59, 5.05, 16.92], [-10.14, 3.5, 16.74], [-8.64, 2.41, 6.75], [-7.2, 0.94, 6.79], [-8.64, 0.01, 8.07], [-7.2, 3.38, 8.1], [-8.64, 2.54, 9.59], [-7.2, 0.84, 9.61], [-8.64, 0.0, 11.04], [-7.2, 3.39, 11.05], [-8.64, 2.54, 12.53], [-7.2, 0.85, 12.52], [-8.64, 5.07, 14.0], [-7.21, 3.37, 13.99], [-8.65, 2.5, 15.51], [-7.2, 0.85, 15.49], [-8.63, 4.93, 16.92], [-7.14, 3.49, 16.73], [-5.76, 2.41, 6.75], [-4.32, 0.94, 6.79], [-5.76, 0.01, 8.07], [-4.32, 3.38, 8.1], [-5.76, 2.54, 9.59], [-4.32, 0.84, 9.61], [-5.76, 0.0, 11.04], [-4.32, 3.39, 11.05], [-5.76, 2.54, 12.52], [-4.33, 0.85, 12.51], [-5.76, 5.08, 13.98], [-4.32, 3.39, 13.95], [-5.75, 2.56, 15.48], [-4.31, 0.88, 15.43], [-5.7, 5.04, 16.92], [-4.28, 3.54, 16.67], [-2.88, 2.41, 6.75], [-1.44, 0.94, 6.79], [-2.88, 0.01, 8.07], [-1.44, 3.38, 8.1], [-2.88, 2.54, 9.59], [-1.44, 0.84, 9.61], [-2.88, 0.0, 11.04], [-1.44, 3.39, 11.05], [-2.88, 2.54, 12.51], [-1.44, 0.85, 12.5], [-2.88, 0.01, 13.96], [-1.44, 3.38, 13.95], [-2.88, 2.56, 15.45], [-1.44, 0.87, 15.43], [-2.86, 5.02, 16.87], [-1.45, 3.5, 16.65], [-14.4, 2.41, 6.75], [-12.96, 0.94, 6.79], [-14.4, 0.01, 8.07], [-12.96, 3.38, 8.1], [-14.4, 2.54, 9.59], [-12.96, 0.84, 9.61], [-14.4, 0.0, 11.04], [-12.96, 3.39, 11.05], [-14.4, 2.55, 12.51], [-12.96, 0.85, 12.51], [-14.4, 0.01, 13.97], [-12.96, 3.39, 13.96], [-14.4, 2.56, 15.45], [-12.97, 0.89, 15.44], [-0.04, 5.02, 16.88], [-13.0, 3.55, 16.67], [-3.84, 4.25, 29.03], [-6.2, 0.11, 29.08], [-3.92, 1.73, 28.48], [-6.3, 2.69, 28.22], [-7.29, 0.19, 26.72], [-4.87, 4.23, 26.73], [-7.26, 2.64, 25.88], [-4.89, 1.65, 25.8], [-3.91, 4.17, 24.4], [-6.35, 0.1, 24.33], [-3.93, 1.7, 23.43], [-6.27, 2.73, 23.42], [-7.31, 0.19, 22.0], [-4.85, 4.26, 21.91], [-7.23, 2.63, 21.1], [-4.92, 1.64, 20.97], [-3.91, 4.11, 19.55], [-6.42, 0.09, 19.54], [-4.02, 1.73, 18.54], [-6.39, 2.64, 18.58], [-13.44, 4.25, 29.03], [-1.4, 0.11, 29.08], [-13.52, 1.73, 28.48], [-1.5, 2.69, 28.22], [-2.48, 0.19, 26.72], [-0.07, 4.23, 26.73], [-2.46, 2.64, 25.88], [-0.09, 1.65, 25.8], [-13.51, 4.17, 24.4], [-1.55, 0.1, 24.33], [-13.59, 1.71, 23.43], [-1.51, 2.74, 23.35], [-2.5, 0.2, 21.93], [-0.09, 4.27, 21.88], [-2.44, 2.62, 20.95], [-0.1, 1.63, 20.92], [-13.47, 4.15, 19.56], [-1.52, 0.03, 19.38], [-13.33, 1.74, 18.58], [-1.46, 2.5, 18.5], [-8.64, 4.25, 29.03], [-11.0, 0.11, 29.08], [-8.72, 1.73, 28.48], [-11.1, 2.69, 28.22], [-12.09, 0.19, 26.72], [-9.67, 4.23, 26.73], [-12.06, 2.64, 25.88], [-9.69, 1.65, 25.8], [-8.71, 4.17, 24.4], [-11.16, 0.1, 24.33], [-8.73, 1.71, 23.5], [-11.13, 2.71, 23.42], [-12.14, 0.2, 21.99], [-9.71, 4.26, 22.0], [-12.06, 2.64, 21.03], [-9.72, 1.64, 21.1], [-8.7, 4.09, 19.72], [-11.08, 0.13, 19.59], [-8.72, 1.69, 18.76], [-10.98, 2.71, 18.63]], "largest_force_eV_per_A": 0.034}, "run_times": ["structure search with the learned potential PET-MAD and D3 (140 atoms): 234 s on 16 vCPUs (AMD EPYC).", "r²SCAN+rVV10 relaxation of a slab in our DFT code, 3 runs (60 to 140 atoms): 69 to 574 s each on 16 vCPUs (AMD EPYC).", "r²SCAN+rVV10 single point of a slab in our DFT code, 3 runs (60 to 140 atoms): 39 to 195 s each on 16 vCPUs (AMD EPYC)."]}